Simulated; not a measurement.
{"film": "amorphous In–Ga oxide (In:Ga = 1:5)", "defect": "an oxygen vacancy", "method": "Plane-wave PAW DFT in VASP 6.6.1, with the potentials In_d, Ga_d_GW, Zn, O and H, at 450 eV, in a periodic amorphous cell of about 72 metal atoms, made self-consistent at the one k-point (¼, ¼, ¼). Each run begins with a rough one in PBEsol, which in a charged cell gives a BRMIX warning, as it starts from neutral atoms. Every run is a single point at a structure that r²SCAN relaxed in our DFT code, in a cell that a learned potential had quenched. A defect's structure is a minimum from a search about one site. It needn't be the lowest there, nor its charge the stable one. The cell has one defect for about 100 O, and a uniform background cancels any charge. Its O are matched to the perfect film's by the least movement, which also names any vacant site, and a distance from the defect is from the nearest of that site and its H. r²SCAN and LAK are meta-GGAs, and HSE06 is a screened hybrid. A shift is a core electron's binding energy, as XPS sees it, less its element's mean in the perfect cell. An initial-state shift has no hole, and is that of the depth of r²SCAN's 1s level, for the metals too. A shift with the hole comes from the cost in total energy of taking an electron from one atom's O 1s, In 3d, Ga 2p or Zn 2p shell and out of the cell, while the valence electrons relax, without spin, and the atoms and the other core electrons are held. That cost less the 1s level's depth is set against its mean over eight O, or two atoms of that metal, drawn at random from the perfect cell, and the difference is added to the initial-state shift. A defect's cell is aligned with the perfect one on the levels of the half of the atoms that lie furthest from the defect. The atoms described are any hydroxyl's O, the nearest metal to any H on metal and, where electrons are trapped, the nearby metal or pair of metals whose spheres gain most s electrons in r²SCAN. Beside an H, those must also match the metals that hold the electrons in our DFT code. If that leaves no O or no metal, the most changed one is added, which is that within 4 Å whose 1s level the defect moves most, up or down. In, Ga and Zn count as bonded to O within 2.65, 2.35 and 2.5 Å, and to H within 2.45, 2.2 and 2.25, and H to O within 1.3.", "film's_making": "The film is modelled by 8 cubic, periodic and stoichiometric cells of 180 atoms, with no surface and no hydrogen of their own. A learned potential cooled each from a melt, at 10 K/ps from 1,900 to 700 K, at no pressure. r²SCAN relaxed the cells to zero pressure, though a cube keeps a shear stress of about 1 GPa, and aged them: it put a vacancy (neutral, and +2) or a proton at each O, or a hydride beside each metal atom, relaxed, undid that and relaxed again, and kept any form that was over 0.04 eV lower with no O–O or metal–metal bond. A wider search can still find lower ones. A sputtered or ALD film isn't made so, and its structure may differ.", "known_errors": "An initial-state shift can have the wrong sign beside a defect: in our first 450 or so defects, r²SCAN's hole added 0.4 to 1.0 eV at a hydroxyl, and took 0.3 to 1.0 eV from a metal with trapped electrons, 0.2 ± 0.1 from a hydride's metal and 0.1 ± 0.2 from an O beside a vacancy. Beside a charged defect that was alone, with no free carriers, the shifts would be roughly 0.2 eV higher for each positive charge and lower for each negative one, which can be 100% of them, and that isn't added. The few drawn atoms leave the zero of the shifts with a hole unsure by about 0.04 eV, or 8% of a shift of 0.5 eV. In five defects' cells, a cutoff of 600 eV or four k-points moved r²SCAN's shifts by at most 0.01 eV, or 2% of their mean size. Between gases, such shifts were within about 5% of those of PySCF with all electrons, though each metal had only two or three gases. No larger cell was tried, and no second code has repeated a film.", "lab_check": "Against hydroxyls' measured O 1s shifts in eight crystalline hydroxides and oxyhydroxides, r²SCAN's were 14% (0.16 eV) off on average, mostly too small, which passes our bar of 25%. LAK's and HSE06's were 12% off. In amorphous InGaZnO₄, ZnGa₂O₄ and ZnAl₂O₄, seven separations of O 1s from a metal's line, less the same in that metal's own oxide, were 92% (0.23 eV) off in r²SCAN, which misses that bar, though the sources themselves scatter by 0.1 to 0.3 eV. The shifts of metal–metal bonds in GaSe and InSe had the right sign and were 33% too small, but are too few for a test. No shift at a vacancy or a hydride was checked.", "series": "XPS shifts: oxygen vacancies in amorphous In–Ga oxide (In:Ga = 1:5)", "cell": {"name": "cell 8, site 99", "atoms_with_no_defect": "In12 Ga60 O108", "side_Å": 12.98, "film's_density_g/cm³": 5.5}, "charge": "+2", "metals_about_the_vacant_site_in_the_perfect_film": "Ga3", "atoms_within_4_Å_of_the_defect_or_described_below,_by_their_numbers_in_this_cell,_xyz_in_Å": "the vacant site: 0.00 0.00 0.00; O 74: 1.18 0.99 -0.42; Ga 66: 0.65 -0.32 -1.63; O 91: -1.18 -0.16 -1.88; Ga 12: -1.70 1.28 -0.75; O 111: 0.38 0.03 2.30; Ga 41: 1.63 1.03 1.40; Ga 59: -0.40 -1.63 1.90; O 102: 1.20 -2.04 -1.36; O 141: -2.10 -1.44 1.13; O 73: -1.75 2.18 0.96; O 165: -0.86 2.58 -1.73; O 117: 0.29 -3.08 1.04; O 89: 0.91 2.73 1.67; In 5: 1.04 3.20 -0.88; O 108: 1.57 0.18 -3.16; O 116: -3.54 1.10 -0.58; Ga 19: 0.40 -3.70 -0.82; Ga 69: -2.70 -2.73 -0.12; Ga 70: -0.81 2.90 2.44; O 176: 3.44 -1.31 1.30", "atoms": [{"line": "O 1s of atom 91", "is": "the most changed O within 4 Å", "neighbours_(and_how_many_O_each_metal_has)": "Ga at 1.85 Å (4 O), Ga at 1.91 Å (4 O), Ga at 1.96 Å (4 O)", "from_the_defect_Å": 2.23, "in_the_perfect_film": "Ga at 1.84 Å (4 O), Ga at 1.84 Å (4 O), Ga at 2.08 Å (5 O)", "moved_from_there_Å": 0.37, "initial-state_shift_in_r²SCAN_eV": 1.14, "of_which_the_change_from_the_perfect_film_eV": 1.21, "shift_with_the_hole_eV": {"r²SCAN": 1.15, "LAK": 1.17, "HSE06": 1.21}}, {"line": "Ga 2p of atom 12", "is": "the most changed metal within 4 Å", "neighbours": "O at 1.83, 1.86, 1.91 and 1.93 Å; nearest metal Ga at 2.72 Å", "from_the_defect_Å": 2.26, "in_the_perfect_film": "O at 1.88, 1.89, 1.90, 2.02 and 2.08 Å; nearest metal Ga at 2.71 Å", "moved_from_there_Å": 0.38, "initial-state_shift_in_r²SCAN_eV": 1.02, "of_which_the_change_from_the_perfect_film_eV": 0.78, "shift_with_the_hole_eV": {"r²SCAN": 0.99, "LAK": 1.0, "HSE06": 1.06}}], "other_atoms_within_4_Å": {"columns": "the atom (and its neighbours), its distance from the defect in Å, its initial-state shift in r²SCAN, and the change in that from the perfect film, in eV", "rows": ["O 74 (InGa2) 1.59 0.81 0.90", "Ga 66 (4 O) 1.79 0.56 0.60", "O 111 (Ga3) 2.33 0.42 0.55", "Ga 41 (4 O) 2.38 0.04 0.27", "Ga 59 (4 O, was 5 O) 2.53 -0.05 0.20", "O 102 (Ga3) 2.73 0.58 0.34", "O 141 (Ga3) 2.78 0.33 0.33", "O 73 (Ga3) 2.96 0.61 0.52", "O 165 (InGa2) 3.22 0.43 0.22", "O 117 (Ga3) 3.26 -0.25 0.26", "O 89 (InGa3, was Ga3) 3.33 0.12 0.28", "In 5 (6 O, was 5 O) 3.48 0.72 0.47", "O 108 (Ga3) 3.53 0.36 0.29", "O 116 (Ga3) 3.76 0.71 0.20", "Ga 19 (5 O) 3.81 0.22 0.20", "Ga 69 (4 O) 3.84 0.30 0.08", "Ga 70 (4 O) 3.88 0.21 0.23", "O 176 (Ga3) 3.91 0.32 0.01"]}, "initial-state_shifts_in_r²SCAN_of_the_cell's_107_O": {"mean_change_from_the_perfect_film_of_the_12_within_4_Å_eV": 0.43, "greatest_eV": {"here": 1.14, "at_the_same_sites_in_the_perfect_film": 0.89}, "number_over_+0.8_eV": {"here": 3, "at_the_same_sites_in_the_perfect_film": 1}}, "rough_addition_to_the_shifts_beside_the_defect_if_it_were_alone,_with_no_background_or_free_carriers,_as_a_point_charge_in_the_film's_calculated_static_permittivity_eV": 0.44, "mean_seconds_for_one_hole_on_16_vCPUs,_with_the_last_two_starting_from_r²SCAN's_orbitals": {"the start in PBEsol": 245, "r²SCAN": 374, "LAK": 452, "HSE06": 2651}, "run_times": ["r²SCAN ground state, with core levels and field gradients, in VASP, 2 runs (179 to 180 atoms): 706 to 735 s each on 16 vCPUs (AMD EPYC, Intel Xeon).", "single points with a core hole in r²SCAN, then LAK, then HSE06, in VASP, 2 runs (179 atoms): 3,250 to 4,198 s each on 16 vCPUs (AMD EPYC).", "LAK ground state, with core levels and field gradients, in VASP (179 atoms): 814 s on 16 vCPUs (Intel Xeon).", "HSE06 ground state, with core levels and field gradients, in VASP (179 atoms): 2,992 s on 16 vCPUs (AMD EPYC)."]}